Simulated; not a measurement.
{"material": "amorphous As₂₂Ge₁₅Te₆₃", "nominal_atomic_percent": {"As": 22.0, "Ge": 15.0, "Te": 63.0}, "how_its_cells_were_made": "A learned potential (a NEP) cooled 6 melts of about 100 atoms (starting temperature 1200 K) at 0.7 K/ps, under 0.3 GPa, and another, PET-MAD, annealed them. VASP, in r²SCAN+rVV10 without spin, then relaxed each glass's atoms and volume at 0 K. The melts were cooled under a load, which was chosen to bring six trial glasses near their measured densities. So fast a quench leaves more disorder than a real glass has, and the composition may really crystallise or unmix.", "cells": 6, "density": {"method": "The volume that VASP's r²SCAN+rVV10 gave after the learned potential's quench.", "known_error": "It was about 4% under the measured density in 32 chalcogenide glasses and films.", "g_per_cm3": 5.38}, "thermal_conductivity": {"method": "Calculated by the harmonic theory of Allen and Feldman, in r²SCAN+rVV10 without spin, by our plane-wave PAW DFT code. That relaxed each cell's atoms again at its volume, to 0.003 eV/Å, and found its force constants by perturbation theory, at 300 eV and Γ. They were interpolated to 4×4×4 wavevectors, with the long-ranged forces of the Born charges. Those forces are left out in cells 1 and 3, where the filled and empty levels at that k-point, which may be a defect's, lie within 0.5 eV, and the levels there are smeared by 0.05 eV. A mode's diffusivity sums its couplings to the others by the heat flux, and we gave that sum's delta function a Gaussian's standard deviation of 0.28 to 0.3 meV, which is four spacings of the lower half of the modes. The modes have Bose–Einstein statistics, and the structure is frozen at every temperature. Anharmonicity, the long free paths of sound waves, any electrons' heat and a film's interfaces are left out.", "known_error": "It usually reads low, and it failed its check on changes. For about 35 chalcogenide glasses and films at room temperature, it gave a median of about 0.75 of the measured value, and 0.6 to 1.15 for eight in ten. Most bulk selenides read about 0.7, as did Ge₂Sb₂Te₅, the best-measured film, while one laboratory's films and two Te-rich glasses mostly read high. It followed the changes among bulk Ge–Ga–Se glasses, but among like tellurides it did worse than assuming none. Other temperatures are unchecked, and many such glasses soften or crystallise below 600 K.", "numerical_tests": "In tests on about ten chalcogenide cells, another k-point moved the value at 300 K by up to 4%, and the recommended 500 eV by about 1% at most. Leaving out the Born charges' forces lowered it by 2 to 6%. VASP's force constants, with our own sum, gave 7% more in one cell. Twice the atoms moved GeSe₂'s by −1 ± 3%.", "at_300_k_w_per_m_k": 0.129, "its_standard_error_over_the_cells": 0.003, "by_cell_at_300_k_w_per_m_k": {"1": 0.14, "2": 0.122, "3": 0.134, "4": 0.126, "5": 0.128, "6": 0.123}, "thermal_diffusivity_at_300_k_mm2_per_s": 0.107, "by_temperature_w_per_m_k": {"100 K": 0.122, "150 K": 0.126, "200 K": 0.128, "250 K": 0.128, "300 K": 0.129, "400 K": 0.129, "500 K": 0.13, "600 K": 0.13}}, "minimum_thermal_conductivity": {"method": "Cahill and Pohl's formula, for comparison, with the speeds of sound from Voigt's averages of VASP's r²SCAN+rVV10 elastic constants. For those a learned potential proposed how the ions follow a strain.", "known_error": "It reads high. For about 35 chalcogenides, the value at 300 K was a median 1.3 times the measured one, and 1.1 to 2.1 for eight in ten. Such cells' Young's moduli average about 14% under the measured ones, so the speeds are probably a little low.", "longitudinal_and_transverse_speeds_km_per_s": [2.25, 1.22], "at_300_k_w_per_m_k": 0.25, "at_high_temperature_w_per_m_k": 0.25}, "thermodynamics": {"method": "Our harmonic sums over the same r²SCAN+rVV10 modes of our DFT code, at constant volume.", "known_error": "They weren't checked against measurements. They leave out anharmonicity, expansion, the glass transition and the configurational entropy.", "heat_capacity_j_per_g_k": {"100 K": 0.181, "150 K": 0.205, "200 K": 0.216, "250 K": 0.221, "300 K": 0.224, "400 K": 0.227, "500 K": 0.229, "600 K": 0.23}, "vibrational_entropy_at_300_k_j_per_k_and_mole_of_atoms": 46.8, "zero_point_energy_mev_per_atom": 20.8}, "vibrations": {"method": "Our sums over the same harmonic r²SCAN+rVV10 modes and Allen–Feldman diffusivities of our DFT code, with the cells pooled. A participation ratio is 1 where all atoms share a mode's energy equally.", "known_error": "They weren't checked against measurements. In four cells of various glasses, VASP's wavenumbers agreed within about 5 cm⁻¹ (root mean square). So small a cell describes the lowest band poorly, and overstates a localised mode's participation ratio.", "columns": ["per cent of the modes", "their mean diffusivity in mm²/s", "per cent of the conductivity at 300 K", "their mean participation ratio at Γ", "per cent of the infrared intensity at Γ, by the Born charges of cells 2, 4, 5 and 6"], "by_wavenumber_per_cm": {"0 to 20": [3.3, 0.431, 13.9, 0.42, 1.1], "20 to 40": [11.6, 0.252, 28.2, 0.44, 3.8], "40 to 60": [15.2, 0.178, 26.0, 0.45, 7.5], "60 to 80": [15.1, 0.125, 18.2, 0.44, 10.0], "80 to 100": [10.2, 0.077, 7.4, 0.33, 8.6], "100 to 120": [4.6, 0.027, 1.2, 0.15, 7.3], "120 to 140": [5.0, 0.019, 0.9, 0.11, 9.8], "140 to 160": [4.7, 0.016, 0.7, 0.09, 9.7], "160 to 180": [6.5, 0.017, 1.0, 0.1, 10.3], "180 to 200": [8.0, 0.015, 1.1, 0.1, 10.9], "200 to 220": [7.5, 0.014, 0.9, 0.09, 9.5], "220 to 240": [5.3, 0.009, 0.4, 0.07, 8.1], "240 to 260": [2.7, 0.004, 0.1, 0.04, 3.1], "260 to 280": [0.3, 0.0, 0.0, 0.04, 0.4]}}, "dielectric_response": {"method": "Perturbation theory in r²SCAN+rVV10 by our DFT code, on one shifted k-point, with the ions' part from the harmonic modes at Γ. One soft mode can dominate that part in a cell, so these are medians over cells 2, 4, 5 and 6.", "known_error": "These weren't checked against measurements, and defect levels in a quenched cell's gap can inflate them. In 99 chalcogenide cells the electronic constant was a median 6% above that of a method in VASP, and the static one 9%. In cells 2, 4, 5 and 6, the program warned that the k-points may be too few for this response.", "electronic_dielectric_constant": 16.2, "static_dielectric_constant": 25.9, "mean_born_charges_e": {"As": 0.75, "Ge": 2.02, "Te": -0.73}}, "run_times": ["r²SCAN+rVV10 relaxation, perturbation theory and Allen–Feldman sums in our DFT code, 2 runs (100 atoms): 2,733 to 2,820 s each on 16 vCPUs (AMD EPYC).", "r²SCAN+rVV10 relaxation, perturbation theory with a field and Allen–Feldman sums in our DFT code, 4 runs (100 atoms): 2,795 to 4,126 s each on 16 vCPUs (AMD EPYC)."]}